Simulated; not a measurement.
{"formula": "Fe(OH)Cl", "space_group": "P2_1/c", "property": "relaxed structure and formation energy", "method": {"name": "r²SCAN+U+rVV10 (U = 2.5 eV on Fe)", "program": "dft", "known_error": "On oxides and halides with a U in our tests, it missed measured formation enthalpies by 0.03 eV per atom and volumes by 2% on average. Its competing phases and elements may have used any of our builds. Put on one zero, their energies agreed within 0.13 meV per atom in nine of ten, but about one magnetic run in fifty ended in another state."}, "notes": ["A learned potential took the relaxation's first steps, and DFT finished it. No distortion of lower symmetry was looked for, except any that an order of spins or orbitals brings, so the crystal may be unstable against one.", "The hull is built from a list of measured and predicted phases of these elements, in the same method. Most of those were relaxed by a learned potential and then loosely by DFT, which in a few left the potential's cell as it was.", "The energies of the metals with a U, and of O₂, F₂ and Cl₂, each have a shift that is fitted to measured formation enthalpies.", "The formation energy leaves out zero-point energy, which matters with so much hydrogen.", "The formation energy is relative to Fe's fitted energy, O₂'s fitted energy, H₂ molecules and Cl₂'s fitted energy.", "Its gap is called direct or indirect in the zone of the magnetic cell, which is twice as large as the crystal's primitive cell and folds its bands.", "In our tests on oxides, the gap in r²SCAN with a U missed measured ones by 0.5 eV on average, and was about as often too wide as too narrow.", "r²SCAN+U+rVV10 can choose the wrong magnetic order, or give one to a crystal that really has none."], "caution": "Some of these results are doubtful; see the notes after them.", "values": {"formation_energy_eV_per_atom": -1.311, "energy_above_hull_meV_per_atom": 0, "band_gap_eV": 3.42, "gap_is_direct": false, "least_direct_gap_eV": 3.46, "density_g_per_cm3": 3.26, "volume_Å3_per_atom": 13.78, "magnetic_order": "antiferromagnetic", "kind_of_order_is_decided_in_this_method": true, "net_moment_μB_per_formula_unit": 0.0, "dimensions_of_bonding": 2, "is_polar": false, "nearest_neighbours_Å": {"O–H": 0.97, "Fe–O": 2.04, "H–Cl": 2.22}, "neighbours": {"Fe": "3 O (1 at 2.04, 1 at 2.06 and 1 at 2.17 Å) and 3 Cl (1 at 2.53 and 2 at 2.56 Å) [FeO₃Cl₃ octahedron, angles 80 to 104°]", "O": "1 H at 0.97 Å and 3 Fe (1 at 2.04, 1 at 2.06 and 1 at 2.17 Å)", "H": "1 O at 0.97 Å, facing 1 Cl at 2.22 Å (O–H···Cl 172°)", "Cl": "1 H at 2.22 Å (bonded to another atom) and 3 Fe (1 at 2.53 and 2 at 2.56 Å)"}, "shortest_distances_of_other_pairs_Å": {"Fe–Fe": 3.23}, "lowest_mixture_of_other_formulas": [{"formula": "Fe2(OH)3Cl", "space_group": "Pnma", "share_of_atoms": 0.75, "formation_energy_eV_per_atom": -1.289}, {"formula": "FeCl2", "space_group": "C2/m", "share_of_atoms": 0.25, "formation_energy_eV_per_atom": -1.217, "structure_is_from": "the Materials Project"}], "energy_above_that_mixture_meV_per_atom": -40}, "structure": {"cell": {"a": 5.971, "b": 6.638, "c": 5.911, "beta": 109.81}, "sites": [["Fe", "4e", 0.0116, 0.1302, 0.2343], ["O", "4e", 0.146, 0.6349, 0.654], ["H", "4e", 0.3192, 0.6388, 0.7119], ["Cl", "4e", 0.2877, 0.1029, 0.673]], "relaxed_in": "r²SCAN+U+rVV10 (U = 2.5 eV on Fe)", "before_relaxation": {"source": "a guess, made by putting other elements into another crystal's structure, and relaxing or resizing it with learned potentials", "space_group": "P2_1/c", "cell": {"a": 5.962, "b": 6.582, "c": 5.875, "beta": 109.27}, "sites": [["Fe", "4e", 0.0087, 0.1334, 0.2323], ["O", "4e", 0.1506, 0.6334, 0.6513], ["H", "4e", 0.3236, 0.636, 0.7103], ["Cl", "4e", 0.2814, 0.103, 0.6707]]}}, "notes_on_the_results": {"notes": ["Through its 3 O and 3 Cl, Fe shares edges with 6 Fe.", "The strongest bonds, judged by their lengths, form layers, and the shortest contact between those is H–Cl at 2.22 Å. Between atoms other than H it is O–Cl at 3.19 Å.", "Another structure of this formula, one from Alexandria in space group Cm, lies 49 meV per atom above the crystal.", "The relaxed crystal is itself among the listed phases, one built by analogy with a form of CuOHCl.", "Occupations of the d shells' natural orbitals, out of 1 for each spin, with U = 2.5 eV on Fe: Fe, majority 1.00 × 4, 0.99 and minority 0.99, 0.14, 0.07, 0.03, 0.02.", "The electrons with a U may settle in several states, and this is the lowest that a search found in this cell."]}, "run_times": {"relaxation_and_ground_state": ["The learned potential PET-OMat, first guess at the structure, which DFT may not use (16 atoms): 11 s on 4 vCPUs (Intel Xeon).", "r²SCAN+U+rVV10 single point, 9 runs (16 atoms): from 5 s (40 k-points, light settings) to 54 s (40 k-points, spin-polarised, light settings) on 4 vCPUs, summing to 4.4 min.", "r²SCAN+U+rVV10 single point, 12 runs (spin-polarised, light settings): from 7 s (16 atoms, 40 k-points) to 22 s (32 atoms, 24 k-points) on 16 vCPUs, summing to 2.8 min.", "r²SCAN+U+rVV10 search for the lowest filling of the orbitals, 2 runs (spin-polarised, light settings): 1.8 min (32 atoms, 8 k-points) and 3.2 min (16 atoms, 20 k-points) on 4 vCPUs (Intel Xeon).", "r²SCAN+U+rVV10 relaxation, 6 runs (spin-polarised): from 14 s (16 atoms, 192 k-points, 2 steps) to 53 s (16 atoms, 224 k-points, 4 steps) on 16 vCPUs, summing to 3.2 min.", "r²SCAN+U+rVV10 single point with band energies, 2 runs (32 atoms, 112 k-points, spin-polarised): 1.8 min (bands at 36 k-points) and 1.9 min (bands at 82 k-points) on 16 vCPUs (Intel Xeon).", "Together these used 3.2 vCPU-hours."]}}